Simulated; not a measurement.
{"formula": "Hf4NiPt3", "space_group": "Pm", "property": "relaxed structure and formation energy", "method": {"name": "r²SCAN", "program": "dft", "known_error": "On alloys and other crystals with few anions or none in our tests, it missed measured formation enthalpies by 0.05 eV per atom and volumes by 1.5% on average. Its competing phases and elements may have used any of our builds. Put on one zero, their energies agreed within 0.13 meV per atom in nine of ten, but about one magnetic run in fifty ended in another state."}, "notes": ["A learned potential took the relaxation's first steps, and DFT finished it. No distortion of lower symmetry was looked for, except any that an order of spins or orbitals brings, so the crystal may be unstable against one.", "The values with spin–orbit coupling rest on a further run, with no atom moved. All the others leave it out.", "The hull is built from a list of measured and predicted phases of these elements, in the same method. Most of those were relaxed by a learned potential and then loosely by DFT, which in a few left the potential's cell as it was.", "In our tests the cohesive energies of 22 transition metals missed by 0.4 eV per atom on average, and a compound carries its elements' errors in proportion.", "The states at the Fermi level are averaged over about 0.1 eV.", "A label such as Hf1 counts that element's sites, in the structure's order.", "The formation energy is relative to hcp Hf, ferromagnetic fcc Ni and fcc Pt.", "Our list of phases has no other structure of this formula, so none was compared."], "values": {"formation_energy_eV_per_atom": -1.012, "energy_above_hull_meV_per_atom": 29, "cohesive_energy_eV_per_atom": 6.9, "band_gap_eV": 0.0, "states_at_fermi_level_per_eV_per_atom": 0.64, "unenhanced_sommerfeld_coefficient_mJ_per_K2_per_mol_of_atoms": 1.51, "density_g_per_cm3": 15.61, "volume_Å3_per_atom": 18.06, "magnetic_order": "none", "formation_energy_with_spin_orbit_eV_per_atom": -1.017, "band_gap_with_spin_orbit_eV": 0.0, "states_at_fermi_level_with_spin_orbit_per_eV_per_atom": 0.6, "dimensions_of_bonding": 3, "is_polar": true, "nearest_neighbours_Å": {"Hf–Ni": 2.67, "Hf–Pt": 2.7}, "neighbours": {"Hf1": "6 Pt at 2.70 to 2.93 Å, 1 Ni at 2.78 Å and 8 Hf at 3.31 to 3.60 Å", "Hf2": "2 Ni at 2.67 and 2.95 Å, 5 Pt (2 at 2.78, 2 at 2.79 and 1 at 2.87 Å) and 8 Hf at 3.31 to 3.60 Å", "Hf3": "2 Ni at 2.74 Å, 5 Pt at 2.78 to 2.90 Å and 8 Hf at 3.26 to 3.60 Å", "Hf4": "5 Pt at 2.73 to 2.89 Å, 2 Ni at 2.75 Å and 8 Hf at 3.26 to 3.60 Å", "Ni": "7 Hf at 2.67 to 2.95 Å and 4 Pt (2 at 2.76, 1 at 3.24 and 1 at 3.29 Å)", "Pt1": "7 Hf at 2.70 to 2.93 Å, 2 Pt at 2.84 Å and 2 Ni at 3.24 and 3.29 Å", "Pt2": "7 Hf at 2.73 to 2.82 Å, 2 Ni at 2.76 Å and 2 Pt at 3.26 and 3.32 Å", "Pt3": "7 Hf at 2.75 to 2.90 Å and 4 Pt (2 at 2.84, 1 at 3.26 and 1 at 3.32 Å)"}, "lowest_mixture_of_other_formulas": [{"formula": "HfPt", "space_group": "Cmcm", "share_of_atoms": 0.75, "formation_energy_eV_per_atom": -1.221, "structure_is_from": "the Materials Project"}, {"formula": "HfNi", "space_group": "Cmcm", "share_of_atoms": 0.25, "formation_energy_eV_per_atom": -0.5, "structure_is_from": "the Materials Project"}], "energy_above_that_mixture_meV_per_atom": 29}, "structure": {"cell": {"a": 5.378, "b": 4.294, "c": 6.258, "beta": 90.55}, "sites": [["Hf", "1a", 0, 0, 0], ["Hf", "1a", 0.2245, 0, 0.5085], ["Hf", "1b", 0.5067, 0.5, 0.8508], ["Hf", "1b", 0.7126, 0.5, 0.3629], ["Ni", "1a", 0.699, 0, 0.637], ["Pt", "1a", 0.5241, 0, 0.1317], ["Pt", "1b", 0.0075, 0.5, 0.7205], ["Pt", "1b", 0.1966, 0.5, 0.2269]], "relaxed_in": "r²SCAN", "before_relaxation": {"source": "a guess, made by putting other elements into another crystal's structure, and relaxing or resizing it with learned potentials", "space_group": "Pm", "cell": {"a": 5.348, "b": 4.294, "c": 6.244, "beta": 90.43}, "sites": [["Hf", "1a", 0, 0, 0], ["Hf", "1a", 0.2282, 0, 0.5091], ["Hf", "1b", 0.5088, 0.5, 0.8534], ["Hf", "1b", 0.7158, 0.5, 0.3648], ["Ni", "1a", 0.6986, 0, 0.6409], ["Pt", "1a", 0.5263, 0, 0.1351], ["Pt", "1b", 0.012, 0.5, 0.7204], ["Pt", "1b", 0.1953, 0.5, 0.225]]}}, "notes_on_the_results": {"notes": ["The relaxed crystal is itself among the listed phases, one built by analogy with a form of Lu₄NiPt₃.", "No lower state came from starting with parallel spins."]}, "run_times": {"relaxation_and_ground_state": ["The learned potential PET-OMat, first guess at the structure, which DFT may not use (8 atoms): 12 s on 4 vCPUs (AMD EPYC).", "r²SCAN single point, 4 runs (8 atoms): from 24 s (224 k-points, light settings) to 50 s (224 k-points, spin-polarised, light settings) on 4 vCPUs (AMD EPYC), summing to 2.5 min.", "r²SCAN single point (8 atoms, 588 k-points): 20 s on 16 vCPUs (AMD EPYC).", "r²SCAN relaxation (8 atoms, 280 k-points, 6 steps): 22 s on 16 vCPUs (AMD EPYC).", "r²SCAN single point with band energies (8 atoms, 300 k-points, bands at 420 k-points): 27 s on 16 vCPUs (AMD EPYC).", "r²SCAN single point with density of states (8 atoms, 160 k-points, 1,280-point k-mesh for the density of states): 27 s on 16 vCPUs (AMD EPYC).", "r²SCAN+SOC single point with density of states (8 atoms, 160 k-points, 1,280-point k-mesh for the density of states): 84 s on 16 vCPUs (AMD EPYC).", "Together these used 59 vCPU-minutes."]}}